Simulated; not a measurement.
{"formula": "CaCuZn3", "space_group": "Cmcm", "property": "relaxed structure and formation energy", "method": {"name": "r²SCAN", "program": "dft", "known_error": "On alloys and other crystals with few anions or none in our tests, it missed measured formation enthalpies by 0.05 eV per atom and volumes by 1.5% on average. Its competing phases and elements may have used any of our builds. Put on one zero, their energies agreed within 0.13 meV per atom in nine of ten, but about one magnetic run in fifty ended in another state."}, "notes": ["A learned potential took the relaxation's first steps, and DFT finished it. No distortion of lower symmetry was looked for, except any that an order of spins or orbitals brings, so the crystal may be unstable against one.", "The hull is built from a list of measured and predicted phases of these elements, in the same method. Most of those were relaxed by a learned potential and then loosely by DFT, which in a few left the potential's cell as it was.", "In our tests the cohesive energies of 22 transition metals missed by 0.4 eV per atom on average, and a compound carries its elements' errors in proportion.", "The states at the Fermi level are averaged over about 0.1 eV.", "A label such as Zn1 counts that element's sites, in the structure's order.", "The formation energy is relative to fcc Ca, fcc Cu and hcp Zn.", "Our list of phases has no other structure of this formula, so none was compared."], "structure": {"cell": {"a": 5.912, "b": 11.78, "c": 4.931}, "sites": [["Ca", "4c", 0, 0.3935, 0.25], ["Cu", "4a", 0, 0, 0], ["Zn", "4c", 0, 0.8099, 0.25], ["Zn", "8g", 0.2223, 0.1482, 0.25]], "relaxed_in": "r²SCAN", "before_relaxation": {"source": "a calculated one from the Alexandria database", "space_group": "Cmcm", "cell": {"a": 5.91, "b": 11.997, "c": 5.051}, "sites": [["Ca", "4c", 0, 0.3944, 0.25], ["Cu", "4a", 0, 0, 0], ["Zn", "4c", 0, 0.8123, 0.25], ["Zn", "8g", 0.2266, 0.1476, 0.25]]}}, "values": {"formation_energy_eV_per_atom": -0.204, "energy_above_hull_meV_per_atom": 56, "cohesive_energy_eV_per_atom": 2.28, "band_gap_eV": 0.0, "states_at_fermi_level_per_eV_per_atom": 0.36, "unenhanced_sommerfeld_coefficient_mJ_per_K2_per_mol_of_atoms": 0.84, "density_g_per_cm3": 5.8, "volume_Å3_per_atom": 17.17, "magnetic_order": "none", "dimensions_of_bonding": 3, "is_polar": false, "nearest_neighbours_Å": {"Cu–Cu": 2.47, "Cu–Zn": 2.51, "Zn–Zn": 2.52, "Ca–Zn": 3.0}, "neighbours": {"Ca": "12 Zn at 3.00 to 3.44 Å, 4 Cu at 3.44 Å and 2 Ca at 3.52 Å", "Cu": "2 Cu at 2.47 Å, 6 Zn (4 at 2.51 and 2 at 2.56 Å) and 4 Ca at 3.44 Å [icosahedron]", "Zn1": "6 Zn (2 at 2.52 and 4 at 2.84 Å), 2 Cu at 2.56 Å and 2 Ca at 3.12 Å", "Zn2": "2 Cu at 2.51 Å, 4 Zn (1 at 2.52, 1 at 2.63 and 2 at 2.84 Å) and 4 Ca (2 at 3.00, 1 at 3.17 and 1 at 3.42 Å) [1 more Zn at 3.28 Å]"}, "lowest_mixture_of_other_formulas": [{"formula": "CaCu2Zn3", "space_group": "P6/mmm", "share_of_atoms": 0.6, "formation_energy_eV_per_atom": -0.239, "structure_is_from": "Alexandria"}, {"formula": "CaZn2", "space_group": "Imma", "share_of_atoms": 0.2, "formation_energy_eV_per_atom": -0.318, "structure_is_from": "the Materials Project"}, {"formula": "CaZn5", "space_group": "P6/mmm", "share_of_atoms": 0.2, "formation_energy_eV_per_atom": -0.263, "structure_is_from": "the Materials Project"}], "energy_above_that_mixture_meV_per_atom": 56}, "notes_on_the_results": {"notes": ["No lower state came from starting with parallel spins."]}, "run_times": {"relaxation_and_ground_state": ["The learned potential PET-MAD, first guess at the structure, which DFT may not use (10 atoms): 16 s on 4 vCPUs (AMD EPYC).", "r²SCAN single point, 5 runs (10 atoms): from 7 s (200 k-points, light settings) to 22 s (200 k-points, spin-polarised, light settings) on 4 vCPUs (Intel Xeon), summing to 70 s.", "r²SCAN relaxation, 2 runs (10 atoms): 11 s (240 k-points, 5 steps) and 15 s (504 k-points, 4 steps) on 16 vCPUs (Intel Xeon).", "r²SCAN single point with band energies (10 atoms, 256 k-points, bands at 211 k-points): 16 s on 16 vCPUs (Intel Xeon).", "Together these used 17 vCPU-minutes."]}}